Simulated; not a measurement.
{"formula": "Zr2CP", "space_group": "P6_3/mmc", "property": "plasma frequency and Fermi velocity", "method": {"name": "r²SCAN", "program": "The DFT code and BoltzTraP2 26.3.1", "known_error": "In our tests on 28 metals, its plasma frequencies missed the measured ones by 13% in the median and were mostly too high, most of all in the magnets Fe and FeSn, at 1.7 and 2.6 times the measured."}, "notes": ["BoltzTraP2 interpolated the bands from 350 irreducible k-points. The sums over the Fermi surface are at 300 K, without spin–orbit coupling. The plasma frequency is Drude's, unscreened. All electrons are taken to have one mean free path λ, which isn't calculated. Correlations that make electrons heavier are left out."], "structure": {"cell": {"a": 3.467, "c": 12.172}, "sites": [["Zr", "4f", "1/3", "2/3", 0.6049], ["C", "2a", 0, 0, 0], ["P", "2c", "1/3", "2/3", 0.25]], "relaxed_in": "r²SCAN", "starting_structure": "a calculated one from the Alexandria database"}, "values": {"plasma_frequency_eV": 4.25, "rms_fermi_velocity_1e5_m_per_s": 5.08, "resistivity_times_mean_free_path_1e-16_ohm_m2": 14.2, "lowest_plasma_frequency_eV": 2.07, "highest_plasma_frequency_eV": 4.99, "resistivity_times_mean_free_path_along_best_axis_1e-16_ohm_m2": 10.2, "resistivity_times_mean_free_path_along_worst_axis_1e-16_ohm_m2": 61.7}, "ground_state": {"method": "r²SCAN", "program": "dft", "energy_above_hull_meV_per_atom": 38, "magnetic_order": "none"}, "notes_on_the_results": {"notes": ["The plasma frequency is 4.99 eV in the ab plane and 2.07 along c, with a root mean square of 4.25. On their own k-mesh, these sums have 0.42 states per eV and atom at the Fermi level.", "The resistivity times λ is 10.2 × 10⁻¹⁶ Ω m² in the ab plane and 61.7 along c, with a harmonic mean of 14.2."]}, "run_times": {"this_property": ["r²SCAN single point with band energies, 2 runs (8 atoms, 484 k-points): 9 s (bands at 63 k-points) and 13 s (bands at 160 k-points) on 4 vCPUs (AMD EPYC).", "r²SCAN single point with band energies, 3 runs (8 atoms, 484 k-points): from 6 s (bands at 350 k-points) to 8 s (bands at 320 k-points) on 16 vCPUs (AMD EPYC), summing to 21 s.", "BoltzTraP2, band interpolation and Boltzmann transport, 3 runs (8 atoms, 6 bands): from 5 s (160 irreducible k-points) to 6 s (350 irreducible k-points) on 4 vCPUs (AMD EPYC), summing to 17 s.", "Together these used 8.2 vCPU-minutes."]}}